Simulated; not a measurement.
{"formula": "LaMgAuZn2", "space_group": "Imm2", "property": "Bader charges", "method": {"name": "r²SCAN, with Bader's analysis of the density", "program": "our DFT code", "known_error": "In our tests on over 100 crystals, our DFT code's and VASP's mean charges of an element differed by 0.01 e in the median, and by about 0.3 e at most, in perchlorates, where our DFT code's match a calculation with all the electrons."}, "notes": ["Sites are numbered by element in the order of the structure's list, and are given only where an element's atoms differ by 0.05 e or more.", "A Bader charge is not an oxidation state: in a salt it's usually smaller, and in an alloy it also counts how the atoms share the space.", "Our own script averages the atoms' charges, and gives any maximum of the density on a bond between two like atoms of a non-metal or metalloid to those atoms.", "Electrons between the atoms, as in an electride, count as an atom's unless the density has a maximum there.", "The values leave out spin–orbit coupling."], "structure": {"cell": {"a": 4.134, "b": 4.24, "c": 12.175}, "sites": [["La", "2a", 0, 0, 0], ["Mg", "2b", 0, 0.5, 0.2496], ["Au", "2a", 0, 0, 0.6058], ["Zn", "2a", 0, 0, 0.388], ["Zn", "2b", 0, 0.5, 0.7537]], "relaxed_in": "r²SCAN", "starting_structure": "a calculated one from the Alexandria database"}, "values": {"mean_charges_e": {"La": 1.54, "Mg": 1.48, "Au": -1.71, "Zn": -0.66}, "charges_of_unlike_sites_e": {"Zn1": -0.96, "Zn2": -0.36}, "mean_basin_volumes_Å3": {"La": 23.4, "Mg": 7.1, "Au": 31.1, "Zn": 22.6}}, "ground_state": {"method": "r²SCAN", "program": "our DFT code", "energy_above_hull_meV_per_atom": 46, "magnetic_order": "none"}, "run_times": {"this_property": ["Our DFT code, r²SCAN single point with Bader charges (5 atoms, 768 k-points): 26 s on 4 vCPUs (AMD EPYC)."]}}